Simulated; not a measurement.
{"formula": "Ba4SbP", "space_group": "C2/c", "property": "orbital make-up of the electronic states", "method": {"name": "r²SCAN+rVV10, with Löwdin's projections of the states", "program": "our DFT code", "known_error": "In our tests on 61 crystals, our DFT code and VASP agreed within 0.05 eV on a centre and 1 point on a share nine times in ten, but another choice of orbitals often changes a share by 10 to 60% of itself, and typically moves a centre by 0.1 eV, or by 0.3 for an early metal's d and 0.7 for a metal's p."}, "notes": ["Our DFT code projects the states on free atoms' orbitals, made orthogonal by Löwdin's method, and our own script averages over energy, so counts and shares are approximate.", "A shell's centre is the mean energy of the middle 80% of its filled states, over all its element's atoms, and its marks are the means around their 10% and 90% points. Its count includes its share of the bonds, so a formally empty shell has one too.", "Energies are from the valence-band top, and states are counted down to −17 eV. A shell may have gaps between its marks, so its centre is a mean and needn't be a level. Weight in a distant band can pull a mark far out, and the centre too.", "The shares of the highest filled and the lowest empty state are means over any states that are degenerate with them. Those within 0.3 eV can differ, since a flatter band nearby can outweigh that state.", "The rest of the states lies in shells that aren't named, such as most elements' outer s, or in no orbital, as between the atoms. Most metals' empty p shells aren't projected on, so their neighbours' counts and shares take in part of that weight.", "The empty d shell of Ba is projected on for the shares, and not for the counts.", "The d shell of Ba is wide enough to take in part of the neighbours' states, so its weight in the filled states can be too high.", "These states are calculated without spin–orbit coupling, which would split Ba 5p and Sb 5p.", "The remaining notes are on the crystal's structure and ground state.", "r²SCAN+rVV10 can choose the wrong magnetic order, or give one to a crystal that really has none."], "structure": {"cell": {"a": 10.633, "b": 14.402, "c": 8.04, "beta": 126.14}, "sites": [["Ba", "8f", 0.111, 0.1702, 0.0886], ["Ba", "8f", 0.2138, 0.4381, 0.2806], ["Sb", "4e", 0, 0.6358, 0.25], ["P", "4e", 0, 0.9954, 0.25]], "relaxed_in": "r²SCAN+rVV10", "starting_structure": "a calculated one from the Alexandria database"}, "values": {"filled_shells": {"Ba 5p": {"electrons_per_atom": 6.0, "centre_eV": -14.5, "lower_mark_eV": -15.0, "upper_mark_eV": -14.1}, "Sb 5s": {"electrons_per_atom": 1.8, "centre_eV": -8.9, "lower_mark_eV": -9.1, "upper_mark_eV": -8.7}, "Sb 5p": {"electrons_per_atom": 4.9, "centre_eV": -2.15, "lower_mark_eV": -2.8, "upper_mark_eV": -1.6}, "P 3p": {"electrons_per_atom": 5.0, "centre_eV": -2.19, "lower_mark_eV": -2.9, "upper_mark_eV": -1.5}}, "shares_within_0.3_eV_of_the_valence_band_top_percent": {"Ba 5d": 67, "Sb 5p": 6, "P 3p": 4, "the rest": 22}, "shares_within_0.3_eV_of_the_conduction_band_bottom_percent": {"Ba 5d": 81, "P 3p": 3, "Sb 5p": 3, "Sb 5s": 1, "the rest": 13}, "shares_of_the_highest_filled_state_percent": {"Ba 5d": 67, "Sb 5p": 10, "P 3p": 3, "the rest": 20}, "shares_of_the_lowest_empty_state_percent": {"Ba 5d": 73, "Sb 5p": 1, "Sb 5s": 1, "the rest": 25}}, "ground_state": {"method": "r²SCAN+rVV10", "program": "our DFT code", "energy_above_hull_meV_per_atom": null, "magnetic_order": "antiferromagnetic"}, "notes_on_the_results": {"notes": ["The highest energy at which Ba 5p holds most of the states is −13.99 eV, and the next band begins 4.35 eV above that.", "The remaining notes are on the crystal's structure and ground state.", "The spin density's absolute value adds up to 0.76 μB per formula unit, and the moments within atomic spheres, without their signs, to 0.05. Before it's relaxed, this state lies 4.0 meV per atom below the one without spin, and 4.0 on a finer k-mesh. DFT often gives a crystal a spread spin that the real one lacks, so that spin, and any gap that it opens, may not be real.", "The energy above the hull has no value, since the competing phases weren't searched for spins that no one atom holds, which could lower them too. The crystal's state without spin lies at least 61 meV per atom above the hull, by our list of measured and predicted phases in the same method, and perhaps much more."]}, "run_times": {"this_property": ["Our DFT code, r²SCAN+rVV10 single point with density of states, 4 runs (12 atoms, 5×5×5 k-mesh, 8×8×8 k-mesh for the density of states, spin-polarised): 5.8 to 9.1 min each on 16 vCPUs (Intel Xeon), summing to 30 min.", "Of these, the runs added for the analysis of the shells (methods run: r²SCAN+rVV10) used 3.8 vCPU-hours.", "A calculation may also rest on runs that weren't added for it."]}}